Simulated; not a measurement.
{"formula": "Rb4AsCl", "space_group": "I4_1/amd", "property": "refractive index and optical absorption", "method": {"name": "r²SCAN+rVV10 by independent particles, moved to HSE06's gap, without excitons, local fields, phonons or spin–orbit coupling", "program": "dft", "known_error": "In our tests on 54 crystals with direct gaps over 1.2 eV, it missed the refractive index measured below the gap by 3% on average, while Abbe numbers were about a quarter too high, and absorption near the edge was often only half the measured."}, "caution": "The crystal's structure or ground state is in some doubt; see the notes after the results.", "structure": {"origin_choice": 2, "cell": {"a": 7.951, "c": 16.263}, "sites": [["Rb", "16f", 0.2458, 0, 0], ["As", "4a", 0, 0.75, 0.125], ["Cl", "4b", 0, 0.25, 0.375]], "relaxed_in": "r²SCAN+rVV10", "starting_structure": "a calculated one from the Alexandria database"}, "values": {"refractive_index_at_long_wavelengths": 2.36, "electronic_permittivity": 5.55, "refractive_index_at_589_nm": 2.33, "refractive_index_at_589_nm_by_polarisation": {"across c": 2.46, "along c": 2.05}, "birefringence_at_long_wavelengths": 0.061, "birefringence_at_589_nm": 0.407, "abbe_number": null, "onset_of_direct_absorption_at_1_per_μm_eV": 0.74, "onset_above_band_gap_eV": 0.2, "onset_of_direct_absorption_at_10_per_μm_eV": 1.71, "direct_absorption_at_589_nm_per_μm": 22, "efficiency_of_an_ideal_solar_cell_0.5_μm_thick_by_direct_absorption_percent": 14.6}, "ground_state": {"method": "r²SCAN+rVV10", "program": "dft", "energy_above_hull_meV_per_atom": 39, "magnetic_order": "none"}, "notes_on_the_results": {"notes": ["Every transition is moved up by 0.31 eV, which makes the least direct gap 0.70 eV, as in HSE06. The band gap in HSE06 is 0.54 eV, and without phonons nothing is absorbed between the two.", "The transition across r²SCAN+rVV10's least direct gap, at Γ, is weak: its Kane energy 2|p|²/m is 0.67 eV, as a mean over polarisations (0.00 across c and 2.0 along c). The first transition at that point whose mean Kane energy is 1 eV or more lies 0.32 eV higher.", "Some polarisation reaches 1 per μm at 0.70 eV, and at 0.96 eV all of them do, a spread of 0.25 eV. By axis, it is first reached at 0.96 eV across c and 0.70 eV along c.", "Up to 8 eV, the mean ε₂, smoothed by 0.1 eV, has peaks of 6.5 at 2.4 eV, 3.9 at 3.8 eV and 2.9 at 7.0 eV.", "Light of 589 nm lies above the direct gap, so the index there is the real part of a complex one, which we haven't tested and which can change fast with the wavelength. The mean index doesn't rise from 656 nm to 486, where it is 2.61 and 1.78, so it has no Abbe number.", "Sunlight (AM1.5G) offers 65.3 mA/cm² above the band gap of 0.54 eV, of which a film 500 nm thick on a mirror, with no reflection at its front, absorbs 57.3 by direct transitions. With only the radiative loss of a perfect absorber with that gap, a film's efficiency would be 14.6%.", "The onsets share the error of HSE06's gap. In our tests on 27 semiconductors to which it gave under 1 eV, HSE06 missed the measured gap by 0.2 eV on average.", "The remaining notes are on the crystal's structure and ground state.", "The crystal's relaxation began in space group C2/c with 12 atoms in the primitive cell, and ended within 0.03 Å of the higher symmetry of space group I4_1/amd.", "In r²SCAN+rVV10, a gap as narrow as this crystal's is often half the real one, or less."]}, "run_times": {"this_property": ["HSE06 single point with band energies, 2 runs (12 atoms, 32 k-points): 21 s (bands at 5 k-points) and 43 s (bands at 4 k-points) on 32 vCPUs (Intel Xeon).", "r²SCAN+rVV10 single point with independent-particle optics (12 atoms, 75 k-points, 143 bands, k·p interpolation between the k-points): 31 s on 16 vCPUs (Intel Xeon).", "r²SCAN+rVV10 single point with independent-particle optics (12 atoms, 75 k-points, 1 k-point for the optics, 18 empty bands): 22 s on 16 vCPUs (Intel Xeon).", "Together these used 48 vCPU-minutes."]}}